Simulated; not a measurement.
{"formula": "NaSbSe2", "space_group": "C2/c", "property": "spin–orbit splittings at the band edges", "method": {"name": "r²SCAN with spin–orbit coupling", "program": "dft", "known_error": "In our tests on 11 semiconductors with no atom heavier than tellurium, r²SCAN's split-off energies were typically 5% under the measured ones (in Carrier and Wei, arXiv:cond-mat/0403409), while its gaps are usually too narrow, and its spin splittings have had only one test against measurement (Sakano et al., arXiv:1205.3005)."}, "notes": ["The bands, and so the gap, were made self-consistent with spin–orbit coupling, with no atom moved.", "The crystal has an inversion, which with time reversal keeps every level twofold, so no band's spins are split.", "Coordinates of k are in the reciprocal axes of the conventional cell.", "The remaining notes are on the crystal's structure and ground state.", "Without spin–orbit coupling, a narrow gap in r²SCAN+rVV10 of a compound of Sb, Te, Hg or Tl can be too wide as well as too narrow."], "caution": "The crystal's structure or ground state is in some doubt; see the notes after the results.", "structure": {"cell": {"a": 8.36, "b": 8.52, "c": 7.147, "beta": 123.85}, "sites": [["Na", "4e", 0, 0.136, 0.25], ["Sb", "4e", 0, 0.6003, 0.25], ["Se", "8f", 0.2311, 0.4018, 0.2384]], "relaxed_in": "r²SCAN+rVV10", "starting_structure": "a calculated one from the Alexandria database"}, "values": {"r²SCAN_gap_without_the_coupling_eV": 0.59, "r²SCAN_gap_with_the_coupling_eV": 0.55, "valence_top_at": "zone-boundary point k = (0, 1, 0)", "conduction_bottom_at": "near k = (0.01, 1, −0.2)", "valence_spin_splitting_meV": 0, "valence_spin_splitting_coefficient_α_eV_Å": 0, "conduction_spin_splitting_meV": 0, "conduction_spin_splitting_coefficient_α_eV_Å": 0}, "measured": ["Measured on NaSbSe2 (Fm-3m): band gap 1.3 eV (298 K, approximate)."], "ground_state": {"method": "r²SCAN+rVV10", "program": "dft", "energy_above_hull_meV_per_atom": 0, "magnetic_order": "none"}, "notes_on_the_results": {"notes": ["Without the coupling, neither edge is a threefold level that lies clear of the other bands, so no split-off energy is given.", "The remaining notes are on the crystal's structure and ground state.", "Learned potentials relaxed some other structures of this formula and put them higher, and DFT didn't calculate them, so one may still be lower."]}, "run_times": {"this_property": ["r²SCAN single point, 2 runs (8 atoms): 4 s (45 k-points) and 12 s (200 k-points) on 4 vCPUs (AMD EPYC).", "r²SCAN single point with band energies (8 atoms, 120 k-points, bands at 174 k-points): 10 s on 16 vCPUs (Intel Xeon).", "r²SCAN single point with band energies, 5 runs (8 atoms, 120 k-points): from 7 s to 8 s (both of those: bands at 10 k-points) on 4 vCPUs (AMD EPYC), summing to 39 s.", "r²SCAN+SOC single point with band energies (8 atoms, 75 k-points, with a search for the band edges over many further k-points): 21 s on 16 vCPUs (AMD EPYC).", "Together these used 12 vCPU-minutes."]}}